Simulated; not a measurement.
{"formula": "Nb12In3Sb", "space_group": "Pmmm", "property": "plasma frequency and Fermi velocity", "method": {"name": "r²SCAN", "program": "The DFT code and BoltzTraP2 26.3.1", "known_error": "In our tests on 28 metals, its plasma frequencies missed the measured ones by 13% in the median and were mostly too high, most of all in the magnets Fe and FeSn, at 1.7 and 2.6 times the measured."}, "notes": ["BoltzTraP2 interpolated the bands from 5670 irreducible k-points. The sums over the Fermi surface are at 300 K, without spin–orbit coupling. The plasma frequency is Drude's, unscreened. All electrons are taken to have one mean free path λ, which isn't calculated. Correlations that make electrons heavier are left out.", "These are the figures of the magnetic order that is given, and can change much with that order."], "caution": "The crystal's structure or ground state is in some doubt; see the notes after the results.", "values": {"plasma_frequency_eV": 2.97, "rms_fermi_velocity_1e5_m_per_s": 2.06, "resistivity_times_mean_free_path_1e-16_ohm_m2": 12.8, "lowest_plasma_frequency_eV": 2.93, "highest_plasma_frequency_eV": 3.02, "resistivity_times_mean_free_path_along_best_axis_1e-16_ohm_m2": 12.5, "resistivity_times_mean_free_path_along_worst_axis_1e-16_ohm_m2": 13.2, "spin_polarisation_of_current_percent": 1}, "structure": {"cell": {"a": 5.296, "b": 5.304, "c": 10.618}, "sites": [["Nb", "2m", 0, 0.2509, 0], ["Nb", "2n", 0, 0.2524, 0.5], ["Nb", "2s", 0.5, 0, 0.1223], ["Nb", "2s", 0.5, 0, 0.3757], ["Nb", "4x", 0.252, 0.5, 0.2515], ["In", "1f", 0.5, 0.5, 0], ["In", "2q", 0, 0, 0.2505], ["Sb", "1h", 0.5, 0.5, 0.5]], "relaxed_in": "r²SCAN", "starting_structure": "a calculated one from the Alexandria database"}, "ground_state": {"method": "r²SCAN", "program": "dft", "energy_above_hull_meV_per_atom": 31, "magnetic_order": "ferromagnetic", "kind_of_order_is_decided_in_this_method": false}, "notes_on_the_results": {"notes": ["The plasma frequency is 3.02 eV along b, 2.97 along c and 2.93 along a, with a root mean square of 2.97.", "The resistivity times λ is 12.5 × 10⁻¹⁶ Ω m² along b, 12.7 along c and 13.2 along a, with a harmonic mean of 12.8.", "The mean plasma frequency is 2.11 eV for the majority spin and 2.09 eV for the minority spin, which add in squares. In these sums the two spins have 0.78 and 0.71 states per eV and atom, with root-mean-square velocities of 2.02 and 2.10 × 10⁵ m/s. With one relaxation time, the current's spin polarisation is 1%, in favour of the majority spin.", "The remaining notes are on the crystal's structure and ground state.", "The magnetic order is undecided, since the lowest states are too close to rank with confidence. DFT often gives a metal weak moments that the real one lacks, so this one's may not be real."]}, "run_times": {"this_property": ["r²SCAN single point with band energies, 26 runs (16 atoms, 294 k-points, spin-polarised): from 30 s (bands at 56 k-points) to 4.1 min (bands at 515 k-points) on 16 vCPUs, summing to 36 min.", "BoltzTraP2, band interpolation and Boltzmann transport, 5 runs (16 atoms, 29 bands): from 7 s (56 irreducible k-points) to 51 s (2,106 irreducible k-points) on 4 vCPUs (AMD EPYC), summing to 89 s.", "BoltzTraP2, band interpolation and Boltzmann transport (16 atoms, 29 bands, 5,670 irreducible k-points): 1.8 min on 32 vCPUs (AMD EPYC).", "Together these used 11 vCPU-hours."]}}